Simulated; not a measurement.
{"formula": "CrZrTiO6", "space_group": "P4_2nm", "property": "relaxed structure and formation energy", "method": {"name": "r²SCAN+U (U = 1 eV on Cr and 1.4 eV on Ti)", "program": "dft", "known_error": "On oxides and halides with a U in our tests, it missed measured formation enthalpies by 0.03 eV per atom and volumes by 1% on average. Its competing phases and elements may have used any of our builds. Put on one zero, their energies agreed within 0.13 meV per atom in nine of ten, but about one magnetic run in fifty ended in another state."}, "notes": ["A learned potential took the relaxation's first steps, and DFT finished it. No distortion of lower symmetry was looked for, except any that an order of spins or orbitals brings, so the crystal may be unstable against one.", "The hull is built from a list of measured and predicted phases of these elements, in the same method. Most of those were relaxed by a learned potential and then loosely by DFT, which in a few left the potential's cell as it was.", "The energies of the metals with a U, and of O₂, F₂ and Cl₂, each have a shift that is fitted to measured formation enthalpies.", "A label such as O1 counts that element's sites, in the structure's order.", "Our list of phases has no other structure of this formula, so none was compared.", "r²SCAN+U can choose the wrong magnetic order, or give one to a crystal that really has none."], "caution": "Some of these results are doubtful; see the notes after them.", "values": {"formation_energy_eV_per_atom": -2.971, "energy_above_hull_meV_per_atom": 103, "band_gap_eV": 0.48, "gap_is_direct": false, "least_direct_gap_eV": 0.52, "density_g_per_cm3": 4.86, "volume_Å3_per_atom": 10.89, "magnetic_order": "ferromagnetic", "kind_of_order_is_decided_in_this_method": true, "net_moment_μB_per_formula_unit": 2.0, "dimensions_of_bonding": 3, "is_polar": true, "nearest_neighbours_Å": {"Cr–O": 1.91, "Ti–O": 1.95, "Zr–O": 2.06}, "neighbours": {"Cr": "6 O (2 at 1.91, 2 at 1.93 and 2 at 1.94 Å) [CrO₆ octahedron, angles 77 to 98°]", "Zr": "6 O (2 at 2.06, 2 at 2.08 and 2 at 2.12 Å) [ZrO₆ octahedron, angles 79 to 100°]", "Ti": "6 O (4 at 1.95 and 2 at 2.01 Å) [TiO₆ octahedron, angles 77 to 99°]", "O1": "1 Cr at 1.93 Å, 1 Ti at 1.95 Å and 1 Zr at 2.06 Å", "O2": "1 Cr at 1.94 Å, 1 Ti at 1.95 Å and 1 Zr at 2.08 Å", "O3": "1 Cr at 1.91 Å, 1 Ti at 2.01 Å and 1 Zr at 2.12 Å"}, "shortest_distances_of_other_pairs_Å": {"Cr–Zr": 3.03, "Cr–Ti": 3.03, "Zr–Ti": 3.1}, "lowest_mixture_of_other_formulas": [{"formula": "CrO2", "space_group": "P4_2/mnm", "share_of_atoms": 0.333, "formation_energy_eV_per_atom": -2.077, "structure_is_from": "the Materials Project"}, {"formula": "TiO2", "space_group": "I4_1/amd", "share_of_atoms": 0.333, "formation_energy_eV_per_atom": -3.301, "structure_is_from": "the Materials Project"}, {"formula": "ZrO2", "space_group": "P2_1/c", "share_of_atoms": 0.333, "formation_energy_eV_per_atom": -3.841, "structure_is_from": "the Materials Project"}], "energy_above_that_mixture_meV_per_atom": 103}, "structure": {"cell": {"a": 4.625, "c": 9.162}, "sites": [["Cr", "2a", 0, 0, 0], ["Zr", "2a", 0, 0, 0.3304], ["Ti", "2a", 0, 0, 0.669], ["O", "4c", 0.1846, 0.1846, 0.8356], ["O", "4c", 0.202, 0.202, 0.1551], ["O", "4c", 0.2088, 0.2088, 0.5076]], "relaxed_in": "r²SCAN+U (U = 1 eV on Cr and 1.4 eV on Ti)", "before_relaxation": {"source": "a calculated one from the Alexandria database", "space_group": "P4_2nm", "cell": {"a": 4.69, "c": 9.248}, "sites": [["Cr", "2a", 0, 0, 0], ["Zr", "2a", 0, 0, 0.3307], ["Ti", "2a", 0, 0, 0.6685], ["O", "4c", 0.1844, 0.1844, 0.8347], ["O", "4c", 0.2027, 0.2027, 0.1559], ["O", "4c", 0.2071, 0.2071, 0.5087]]}}, "notes_on_the_results": {"notes": ["Through its 6 O, Cr shares edges with 1 Zr and 1 Ti, and corners with 4 Zr and 4 Ti. Through its 6 O, Zr shares edges with 1 Cr and 1 Ti, and corners with 4 Cr and 4 Ti. Through its 6 O, Ti shares edges with 1 Cr and 1 Zr, and corners with 4 Cr and 4 Zr.", "The formation energy is relative to Cr's fitted energy, ω-Zr (not its usual form), Ti's fitted energy and O₂'s fitted energy.", "The TiO₂ in the mixture lies 8 meV per atom below its usual form, which is in space group P4_2/mnm (COD 9001681).", "Occupations of the d shells' natural orbitals, out of 1 for each spin, with U = 1 eV on Cr and 1.4 eV on Ti: Cr, majority 0.97 × 2, 0.40, 0.39, 0.38 and minority 0.31 × 2, 0.18, 0.14, 0.12; Ti, majority 0.30 × 2, 0.18 × 2, 0.13 and minority 0.29, 0.28, 0.16 × 2, 0.12.", "The electrons with a U may settle in several states, and this is the lowest that a search found in this cell.", "The band gap is indirect, from Z to a point near k = (0.17, 0.12, 0). Both edges of the gap belong to the majority spin. The least direct gap within one spin lies at Z. Here k is in the reciprocal axes of the conventional cell.", "In our tests on oxides of tetravalent or pentavalent Cr, so narrow a gap in r²SCAN with a U was typically a quarter of HSE06's. So it may be several times too narrow, though the only one that we could set against measurement was too wide."]}, "run_times": {"relaxation_and_ground_state": ["The learned potential PET-OMat, first guess at the structure, which DFT may not use (18 atoms): 13 s on 4 vCPUs (Intel Xeon).", "r²SCAN+U single point, 15 runs (18 atoms): from 11 s (32 k-points, spin-polarised, light settings) to 51 s (75 k-points, spin-polarised) on 4 vCPUs (AMD EPYC), summing to 6.5 min.", "r²SCAN+U single point, 13 runs (spin-polarised): from 18 s (18 atoms, 256 k-points) to 61 s (72 atoms, 32 k-points, light settings) on 16 vCPUs (AMD EPYC), summing to 6.1 min.", "r²SCAN+U search for the lowest filling of the orbitals, 2 runs (18 atoms, 18 k-points, spin-polarised, light settings): 12 to 55 s each on 4 vCPUs (AMD EPYC).", "r²SCAN+U relaxation (18 atoms, 100 k-points, spin-polarised, 7 steps): 23 s on 16 vCPUs (AMD EPYC).", "r²SCAN+U single point with band energies, 2 runs (18 atoms, 196 k-points, spin-polarised): 14 s (bands at 10 k-points) and 23 s (bands at 66 k-points) on 16 vCPUs (AMD EPYC).", "Together these used 2.4 vCPU-hours."]}}